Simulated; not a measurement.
{"film": "amorphous In–Ga oxide (In:Ga = 3:1)", "defect": "one added H", "method": "Plane-wave PAW DFT in VASP 6.6.1, with the potentials In_d, Ga_d_GW, Zn, O and H, at 450 eV, in a periodic amorphous cell of about 72 metal atoms, made self-consistent at the one k-point (¼, ¼, ¼). Each run begins with a rough one in PBEsol, which in a charged cell gives a BRMIX warning, as it starts from neutral atoms. Every run is a single point at a structure that r²SCAN relaxed in our DFT code, in a cell that a learned potential had quenched. A defect's structure is a minimum from a search about one site. It needn't be the lowest there, nor its charge the stable one. The cell has one defect for about 100 O, and a uniform background cancels any charge. Its O are matched to the perfect film's by the least movement, which also names any vacant site, and a distance from the defect is from the nearest of that site and its H. r²SCAN and LAK are meta-GGAs, and HSE06 is a screened hybrid. A quadrupole coupling, as NMR sees it, is C_Q = eQV_zz/h, where V_zz is the largest principal value in size of the electric field gradient at the nucleus, with the atoms at rest and no spin. η is that tensor's asymmetry, from 0 to 1, and near 1 the sign of C_Q means little. Q is 2.85783 for ²H, −25.58 for ¹⁷O, 772 for ¹¹⁵In, 107 for ⁷¹Ga and 122 for ⁶⁷Zn, in mb (Pyykkö, Mol. Phys. 116, 1328, 2018), the last good to 8%. The cores are frozen, so their polarisation is left out. The atoms described are any H, any hydroxyl's O, the nearest metal to any H on metal and, where electrons are trapped, the nearby metal or pair of metals whose spheres gain most s electrons in r²SCAN. Beside an H, those must also match the metals that hold the electrons in our DFT code. If that leaves no O or no metal, the most changed one is added, which is that within 4 Å whose 1s level the defect moves most, up or down. In, Ga and Zn count as bonded to O within 2.65, 2.35 and 2.5 Å, and to H within 2.45, 2.2 and 2.25, and H to O within 1.3.", "film's_making": "The film is modelled by 8 cubic, periodic and stoichiometric cells of 180 atoms, with no surface and no hydrogen of their own. A learned potential cooled each from a melt, at 10 K/ps from 1,900 to 700 K, at no pressure. r²SCAN relaxed the cells to zero pressure, though a cube keeps a shear stress of about 1 GPa, and aged them: it put a vacancy (neutral, and +2) or a proton at each O, or a hydride beside each metal atom, relaxed, undid that and relaxed again, and kept any form that was over 0.04 eV lower with no O–O or metal–metal bond. A wider search can still find lower ones. A sputtered or ALD film isn't made so, and its structure may differ.", "known_errors": "Against PySCF's r²SCAN with all electrons in 11 small molecules, the gradients at In, Ga and Zn were on average 10 to 12% too small with the usual potentials, and 2 to 4% with semicore ones, which free the next s and p shells. With either they were about 4% too small at O, and 3% too large at H. In four cells of amorphous InGaZnO₄, semicore potentials raised In's by 10%, Ga's by 9% and Zn's by 4%. No value here is corrected for that. In five defects' cells with the usual potentials, a cutoff of 600 eV or four k-points moved an element's in r²SCAN by under 1% on average. No larger cell was tried, and no second code has repeated a film.", "lab_check": "Against seven measured couplings of Zn, Ga and O in crystalline oxides and hydroxides, r²SCAN's median miss was 20%, which misses our bar of 15%, LAK's 20% and HSE06's 18%. r²SCAN's were 20 to 26% too small at three Ga, 43% at the one Zn, and up to 17% too large at three O. With semicore potentials, which we tried afterwards, its median miss was 18%. We found none at In or H, or in a film.", "series": "Quadrupole couplings: added H atoms in amorphous In–Ga oxide (In:Ga = 3:1)", "cell": {"name": "cell 3, site 142", "atoms_with_no_defect": "In54 Ga18 O108", "side_Å": 13.35, "film's_density_g/cm³": 6.51}, "charge": "+1", "hydrogen_is": "a hydroxyl", "atoms_within_4_Å_of_the_defect_or_described_below,_by_their_numbers_in_this_cell,_xyz_in_Å": "H 180: 0.00 0.00 0.00; O 110: 0.53 -0.57 -0.60; O 91: -0.63 0.17 1.72; O 137: 0.50 2.16 -0.71; In 49: 1.52 -1.58 0.97; Ga 58: -2.43 -0.07 1.09; O 123: -2.02 -1.75 0.23; In 19: 1.77 0.88 -1.85; In 36: -0.88 -2.07 -1.63; O 73: -2.50 1.43 -0.02; In 32: -1.23 1.87 -1.81; O 151: 2.03 0.23 2.08; O 117: -1.26 -0.28 -2.66; In 45: 0.03 1.93 2.60; O 154: 0.05 -2.58 2.11; O 142: 3.37 0.48 -0.49; Ga 70: 2.98 1.39 1.07; O 149: 2.11 -2.75 -0.71; O 156: 0.50 1.62 -3.37; In 41: -1.11 -1.20 3.42; O 128: -0.83 3.52 1.51", "nuclei": [{"nucleus": "²H of atom 180", "is": "a hydroxyl's H", "neighbours_(and_how_many_O_each_metal_has)": "nearest O at 0.987 and 1.84 Å; its O has In at 2.12 Å (5 O), In at 2.28 Å (6 O), In at 2.30 Å (6 O)", "C_Q_MHz": {"r²SCAN": 0.231, "LAK": 0.229, "HSE06": 0.232}, "η": {"r²SCAN": 0.03, "LAK": 0.03, "HSE06": 0.04}}, {"nucleus": "¹⁷O of atom 110", "is": "a hydroxyl's O", "neighbours_(and_how_many_O_each_metal_has)": "In at 2.12 Å (5 O), In at 2.28 Å (6 O), In at 2.30 Å (6 O); H at 0.987 Å", "from_the_defect_Å": 0.99, "in_the_perfect_film": "In at 2.04 Å (6 O), In at 2.10 Å (6 O), In at 2.11 Å (6 O)", "moved_from_there_Å": 0.19, "in_the_perfect_film_in_r²SCAN": {"C_Q_MHz": 5.74, "η": 0.2}, "C_Q_MHz": {"r²SCAN": -4.39, "LAK": -4.79, "HSE06": -4.33}, "η": {"r²SCAN": 0.28, "LAK": 0.23, "HSE06": 0.29}}, {"nucleus": "¹¹⁵In of atom 19", "is": "the most changed metal within 4 Å", "neighbours": "O at 2.11, 2.13, 2.14, 2.18, 2.22 and 2.28 Å; nearest metal In at 3.16 Å", "from_the_defect_Å": 2.71, "in_the_perfect_film": "O at 2.10, 2.13, 2.17, 2.18, 2.19 and 2.25 Å; nearest metal In at 3.09 Å", "moved_from_there_Å": 0.1, "in_the_perfect_film_in_r²SCAN": {"C_Q_MHz": 134, "η": 0.52}, "C_Q_MHz": {"r²SCAN": 185, "LAK": 182, "HSE06": 195}, "η": {"r²SCAN": 0.69, "LAK": 0.7, "HSE06": 0.68}}], "other_atoms_within_4_Å": {"columns": "the atom (and its neighbours), its distance from the defect in Å, C_Q in MHz in the perfect film in r²SCAN, the same here in r²SCAN, LAK and HSE06, and η here in r²SCAN", "rows": ["O 91 (In2Ga, was In3Ga) 1.84 -2.51 -3.72 -3.54 -3.86 0.77", "O 137 (In3) 2.33 5.73 4.58 4.17 4.88 0.25", "In 49 (5 O, was 6 O) 2.40 -280 -172 -169 -179 0.63", "Ga 58 (5 O) 2.67 -6.8 -7.9 -7.9 -8.2 0.92", "O 123 (In3Ga) 2.68 -2.16 -2.35 -2.23 -2.42 0.65", "In 36 (6 O) 2.77 233 361 359 379 0.25", "O 73 (In3Ga) 2.88 1.89 1.56 1.52 1.57 0.82", "In 32 (6 O) 2.88 -375 -350 -347 -371 0.67", "O 151 (In2Ga, was In3Ga) 2.92 -1.82 2.99 2.80 3.14 0.79", "O 117 (In4) 2.96 1.51 -1.87 -1.69 -2.03 0.54", "In 45 (4 O, was 5 O) 3.24 -177 -248 -248 -263 0.90", "O 154 (In4) 3.33 -1.47 1.80 1.70 1.89 0.91", "O 142 (InGa2) 3.43 3.83 3.22 2.96 3.39 0.77", "Ga 70 (4 O) 3.46 14.4 14.8 14.9 15.4 0.54", "O 149 (InGa2) 3.54 6.07 6.08 5.66 6.29 0.17", "O 156 (In4) 3.77 1.88 1.54 1.42 1.65 0.55", "In 41 (6 O) 3.79 204 151 148 159 0.77", "O 128 (In3) 3.92 4.51 4.08 3.85 4.30 0.74"]}, "run_times": ["r²SCAN ground state, with core levels and field gradients, in VASP, 2 runs (180 to 181 atoms): 660 to 786 s each on 16 vCPUs (AMD EPYC, Intel Xeon).", "LAK ground state, with core levels and field gradients, in VASP (181 atoms): 916 s on 16 vCPUs (Intel Xeon).", "HSE06 ground state, with core levels and field gradients, in VASP (181 atoms): 3,357 s on 16 vCPUs (AMD EPYC)."]}